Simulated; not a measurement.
{"formula": "Sr6Sb2O11", "space_group": "P1", "property": "electric field gradients and quadrupole couplings", "method": {"name": "r²SCAN", "program": "dft", "known_error": "In our tests on 74 crystals, 83 quadrupole couplings of various elements lay typically 10% from the measured ones, and within 25% four times in five, though small ones can be far off."}, "notes": ["The gradients are for atoms at rest. Vzz is the tensor's principal value of largest size. A coupling is the size of eQVzz/h, for the isotope's tabulated quadrupole moment Q (Stone, IAEA, INDC(NDS)-0833, 2021). A site's number counts its element's sites in the structure's order.", "Spin–orbit coupling is left out, which can move the gradients at and beside Sb. In our tests it moved some heavy elements' by next to nothing, and Bi's in Bi₂Se₃ by over half.", "The remaining notes are on the crystal's structure and ground state.", "The gap in r²SCAN is typically 20 to 30% too narrow, by our tests."], "caution": "Some of these results are doubtful; see the notes after them.", "structure": {"cell": {"a": 5.948, "b": 5.956, "c": 19.38, "alpha": 90.85, "beta": 97.53, "gamma": 119.75}, "sites": [["Sr", "1a", 0, 0, 0], ["Sr", "1a", 0.0392, 0.9558, 0.1911], ["Sr", "1a", 0.1369, 0.519, 0.6911], ["Sr", "1a", 0.1825, 0.049, 0.374], ["Sr", "1a", 0.2415, 0.5969, 0.8732], ["Sr", "1a", 0.4626, 0.6796, 0.2881], ["Sr", "1a", 0.5185, 0.2337, 0.7873], ["Sr", "1a", 0.5602, 0.7243, 0.4702], ["Sr", "1a", 0.6227, 0.3133, 0.97], ["Sr", "1a", 0.7038, 0.2698, 0.1612], ["Sr", "1a", 0.7927, 0.8704, 0.6611], ["Sr", "1a", 0.905, 0.4214, 0.4997], ["Sb", "1a", 0.2708, 0.6344, 0.0805], ["Sb", "1a", 0.3496, 0.0704, 0.5805], ["Sb", "1a", 0.8173, 0.3566, 0.3305], ["Sb", "1a", 0.881, 0.9134, 0.8306], ["O", "1a", -0.0014, 0.629, 0.2664], ["O", "1a", 0.0463, 0.7874, 0.7669], ["O", "1a", 0.0827, 0.2792, 0.1107], ["O", "1a", 0.1583, 0.4793, 0.3929], ["O", "1a", 0.2342, 0.1501, 0.8846], ["O", "1a", 0.2932, 0.2042, 0.6628], ["O", "1a", 0.3262, 0.4988, 0.9984], ["O", "1a", 0.3493, 0.7383, 0.581], ["O", "1a", 0.405, 0.2559, 0.4988], ["O", "1a", 0.4121, 0.9901, 0.0505], ["O", "1a", 0.4697, 0.236, 0.2685], ["O", "1a", 0.5325, 0.676, 0.7736], ["O", "1a", 0.5325, 0.769, 0.1625], ["O", "1a", 0.6381, 0.0723, 0.3927], ["O", "1a", 0.709, 0.0308, 0.8947], ["O", "1a", 0.7338, 0.239, 0.61], ["O", "1a", 0.7629, 0.6032, 0.3874], ["O", "1a", 0.8433, 0.6369, 0.8935], ["O", "1a", 0.8846, 0.1182, 0.2757], ["O", "1a", 0.9206, 0.1954, 0.77], ["O", "1a", 0.9388, 0.6348, 0.0804], ["O", "1a", 0.9659, 0.8546, 0.5501]], "relaxed_in": "r²SCAN", "starting_structure": "a guess, made by putting other elements into another crystal's structure, and relaxing or resizing it with learned potentials"}, "values": {"sites": {"Sr1": {"Vzz_1e21_V_per_m2": -9.12, "asymmetry": 0.96, "isotope": "87Sr", "quadrupole_coupling_size_MHz": 67.3, "highest_NQR_line_MHz": 10.3}, "Sr2": {"Vzz_1e21_V_per_m2": 7.96, "asymmetry": 0.89, "isotope": "87Sr", "quadrupole_coupling_size_MHz": 58.7, "highest_NQR_line_MHz": 9.12}, "Sr3": {"Vzz_1e21_V_per_m2": 6.1, "asymmetry": 0.85, "isotope": "87Sr", "quadrupole_coupling_size_MHz": 45.0, "highest_NQR_line_MHz": 7.03}, "Sr4": {"Vzz_1e21_V_per_m2": -4.78, "asymmetry": 0.46, "isotope": "87Sr", "quadrupole_coupling_size_MHz": 35.3, "highest_NQR_line_MHz": 5.78}, "Sr5": {"Vzz_1e21_V_per_m2": 3.13, "asymmetry": 0.51, "isotope": "87Sr", "quadrupole_coupling_size_MHz": 23.1, "highest_NQR_line_MHz": 3.77}, "Sr6": {"Vzz_1e21_V_per_m2": 2.83, "asymmetry": 0.61, "isotope": "87Sr", "quadrupole_coupling_size_MHz": 20.9, "highest_NQR_line_MHz": 3.37}, "Sr7": {"Vzz_1e21_V_per_m2": 3.12, "asymmetry": 0.85, "isotope": "87Sr", "quadrupole_coupling_size_MHz": 23.0, "highest_NQR_line_MHz": 3.6}, "Sr8": {"Vzz_1e21_V_per_m2": 6.86, "asymmetry": 0.87, "isotope": "87Sr", "quadrupole_coupling_size_MHz": 50.6, "highest_NQR_line_MHz": 7.89}, "Sr9": {"Vzz_1e21_V_per_m2": 7.51, "asymmetry": 0.89, "isotope": "87Sr", "quadrupole_coupling_size_MHz": 55.4, "highest_NQR_line_MHz": 8.61}, "Sr10": {"Vzz_1e21_V_per_m2": 8.77, "asymmetry": 0.96, "isotope": "87Sr", "quadrupole_coupling_size_MHz": 64.6, "highest_NQR_line_MHz": 9.92}, "Sr11": {"Vzz_1e21_V_per_m2": -9.24, "asymmetry": 0.79, "isotope": "87Sr", "quadrupole_coupling_size_MHz": 68.1, "highest_NQR_line_MHz": 10.8}, "Sr12": {"Vzz_1e21_V_per_m2": 9.25, "asymmetry": 0.93, "isotope": "87Sr", "quadrupole_coupling_size_MHz": 68.2, "highest_NQR_line_MHz": 10.5}, "Sb1": {"Vzz_1e21_V_per_m2": 4.71, "asymmetry": 0.65, "Vzz_axis": "along a (towards a neighbouring O)", "isotope": "121Sb", "quadrupole_coupling_size_MHz": 61.9, "highest_NQR_line_MHz": 17.4}, "Sb2": {"Vzz_1e21_V_per_m2": 4.97, "asymmetry": 0.61, "Vzz_axis": "along b (towards a neighbouring O)", "isotope": "121Sb", "quadrupole_coupling_size_MHz": 65.2, "highest_NQR_line_MHz": 18.4}, "Sb3": {"Vzz_1e21_V_per_m2": -1.71, "asymmetry": 0.6, "Vzz_axis": "at 16° to its shortest bond (to O)", "isotope": "121Sb", "quadrupole_coupling_size_MHz": 22.5, "highest_NQR_line_MHz": 6.36}, "Sb4": {"Vzz_1e21_V_per_m2": -2.33, "asymmetry": 0.91, "Vzz_axis": "at 17° to its shortest bond (to O)", "isotope": "121Sb", "quadrupole_coupling_size_MHz": 30.6, "highest_NQR_line_MHz": 8.2}, "O1": {"Vzz_1e21_V_per_m2": 6.6, "asymmetry": 0.17, "isotope": "17O", "quadrupole_coupling_size_MHz": 4.09, "highest_NQR_line_MHz": 1.22}, "O2": {"Vzz_1e21_V_per_m2": 6.85, "asymmetry": 0.12, "isotope": "17O", "quadrupole_coupling_size_MHz": 4.24, "highest_NQR_line_MHz": 1.27}, "O3": {"Vzz_1e21_V_per_m2": 7.69, "asymmetry": 0.11, "isotope": "17O", "quadrupole_coupling_size_MHz": 4.76, "highest_NQR_line_MHz": 1.42}, "O4": {"Vzz_1e21_V_per_m2": 6.09, "asymmetry": 0.16, "isotope": "17O", "quadrupole_coupling_size_MHz": 3.77, "highest_NQR_line_MHz": 1.13}, "O5": {"Vzz_1e21_V_per_m2": 7.0, "asymmetry": 0.21, "isotope": "17O", "quadrupole_coupling_size_MHz": 4.33, "highest_NQR_line_MHz": 1.29}, "O6": {"Vzz_1e21_V_per_m2": 9.4, "asymmetry": 0.36, "isotope": "17O", "quadrupole_coupling_size_MHz": 5.82, "highest_NQR_line_MHz": 1.7}, "O7": {"Vzz_1e21_V_per_m2": 9.09, "asymmetry": 0.46, "isotope": "17O", "quadrupole_coupling_size_MHz": 5.63, "highest_NQR_line_MHz": 1.62}, "O8": {"Vzz_1e21_V_per_m2": 8.71, "asymmetry": 0.62, "isotope": "17O", "quadrupole_coupling_size_MHz": 5.39, "highest_NQR_line_MHz": 1.52}, "O9": {"Vzz_1e21_V_per_m2": 9.51, "asymmetry": 0.37, "isotope": "17O", "quadrupole_coupling_size_MHz": 5.88, "highest_NQR_line_MHz": 1.72}, "O10": {"Vzz_1e21_V_per_m2": 7.69, "asymmetry": 0.12, "isotope": "17O", "quadrupole_coupling_size_MHz": 4.76, "highest_NQR_line_MHz": 1.42}, "O11": {"Vzz_1e21_V_per_m2": 7.06, "asymmetry": 0.06, "isotope": "17O", "quadrupole_coupling_size_MHz": 4.37, "highest_NQR_line_MHz": 1.31}, "O12": {"Vzz_1e21_V_per_m2": 6.53, "asymmetry": 0.22, "isotope": "17O", "quadrupole_coupling_size_MHz": 4.04, "highest_NQR_line_MHz": 1.2}, "O13": {"Vzz_1e21_V_per_m2": 9.09, "asymmetry": 0.47, "isotope": "17O", "quadrupole_coupling_size_MHz": 5.63, "highest_NQR_line_MHz": 1.62}, "O14": {"Vzz_1e21_V_per_m2": 7.1, "asymmetry": 0.18, "isotope": "17O", "quadrupole_coupling_size_MHz": 4.39, "highest_NQR_line_MHz": 1.31}, "O15": {"Vzz_1e21_V_per_m2": 7.07, "asymmetry": 0.08, "isotope": "17O", "quadrupole_coupling_size_MHz": 4.38, "highest_NQR_line_MHz": 1.31}, "O16": {"Vzz_1e21_V_per_m2": 7.88, "asymmetry": 0.13, "isotope": "17O", "quadrupole_coupling_size_MHz": 4.88, "highest_NQR_line_MHz": 1.46}, "O17": {"Vzz_1e21_V_per_m2": 6.97, "asymmetry": 0.08, "isotope": "17O", "quadrupole_coupling_size_MHz": 4.32, "highest_NQR_line_MHz": 1.29}, "O18": {"Vzz_1e21_V_per_m2": 6.62, "asymmetry": 0.2, "isotope": "17O", "quadrupole_coupling_size_MHz": 4.1, "highest_NQR_line_MHz": 1.22}, "O19": {"Vzz_1e21_V_per_m2": 6.94, "asymmetry": 0.17, "isotope": "17O", "quadrupole_coupling_size_MHz": 4.29, "highest_NQR_line_MHz": 1.28}, "O20": {"Vzz_1e21_V_per_m2": 6.87, "asymmetry": 0.14, "isotope": "17O", "quadrupole_coupling_size_MHz": 4.25, "highest_NQR_line_MHz": 1.27}, "O21": {"Vzz_1e21_V_per_m2": 8.84, "asymmetry": 0.57, "isotope": "17O", "quadrupole_coupling_size_MHz": 5.47, "highest_NQR_line_MHz": 1.55}, "O22": {"Vzz_1e21_V_per_m2": 7.79, "asymmetry": 0.09, "isotope": "17O", "quadrupole_coupling_size_MHz": 4.82, "highest_NQR_line_MHz": 1.44}}}, "ground_state": {"method": "r²SCAN", "program": "dft", "energy_above_hull_meV_per_atom": 0, "magnetic_order": "none"}, "notes_on_the_results": {"notes": ["By Löwdin's projections, Sb1's p orbital along the axis of Vzz holds 0.60 electrons, and the two across it 0.61 each on average; Sb2's p orbital along the axis of Vzz holds 0.61 electrons, and the two across it 0.61 each on average; Sb4's p orbital along the axis of Vzz holds 0.60 electrons, and the two across it 0.60 each on average. These counts move charge from anions to cations, so they compare only between sites with like neighbours, and to about 0.03 electron. In our tests an imbalance of under 0.2 electron followed the gradient poorly.", "Where the asymmetry is near 1, Vzz's sign and axis say little."]}, "run_times": {"this_property": ["r²SCAN single point with electric field gradients (38 atoms, 84 k-points): 47 s on 16 vCPUs (AMD EPYC).", "r²SCAN single point (38 atoms, 84 k-points): 76 s on 16 vCPUs (AMD EPYC).", "Together these used 33 vCPU-minutes."]}}